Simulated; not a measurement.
{"material": "GaN with Zn on 4.17% of the cation sites and Si on 4.17% of the cation sites, stress-free", "wanted": "its permittivity, stiffness and piezoelectric constants", "series": ["Wurtzites with 2 Zn on cation sites and 2 Si on cation sites, in a cell of 48 formula units, stress-free: the host changes", "GaN with 2 X on cation sites and 2 Si on cation sites, in a cell of 48 formula units, stress-free: the element X changes", "GaN with 2 Zn on cation sites and 2 X on cation sites, in a cell of 48 formula units, stress-free: the element X changes", "GaN with n Zn on cation sites and n Si on cation sites, in a cell of 48 formula units, stress-free: the number n changes"], "method": "Plane-wave PAW DFT in our DFT code, at 0 K, in a neutral periodic cell of 48 formula units, Ga44Zn2Si2N48, with a smooth cutoff centred at 570 eV (510 in HSE06). Structures were searched with the learned potential PET-MAD, and relaxed on the forces of r²SCAN+rVV10. The cations are in one fixed quasi-random arrangement. The cell's a and c are relaxed, and it keeps its hexagonal shape. Values in r²SCAN, PBEsol, LDA and HSE06 are each relaxed again in that functional, on its own lattice. Gaps are between the last filled and the first empty level on four k-points that include Γ, after a search for lower electronic states. Optical permittivities and Born charges are by perturbation theory, on k-points that our DFT code refines. The ions' harmonic response, the stiffness and the Berry phases are by finite differences on a shifted 2×2×2 k-mesh, and in HSE06 on those four points.", "definitions": "Permittivities are relative and at fixed strain, stiffnesses are at fixed field, and piezoelectric constants are the proper ones. All are those of one domain, with no part from moving walls, hopping defects or a change of phase. Axis 3 is c, from a cation to the anion that it bonds along c, and the tensors are averaged about it. d33f = e33/C33 and e31f = e31 − e33·C13/C33 are a clamped film's, kt² = e33²/(e33² + ε₀·ε33·C33), and the sound speed is the longitudinal one at open circuit. The effective polar frequency is that at which one vibration with all the Born charges' strength would give the ions' part of the permittivity. The shifts are means along axis 3, for a field or a strain along it, and linearity is tested only there. Coordinations are Hoppe's effective ones.", "known_errors": ["Mean errors of r²SCAN+rVV10 against measurements at room temperature, with marks that were set beforehand: undoped wurtzites' stiffness, 5% on 15 values (mark 10%); undoped wurtzites' piezoelectric constants, 17% on 6 values (mark 20%); undoped wurtzites' static permittivity, 8% on 5 values (mark 15%); d33 in wurtzite alloys other than AlScN, 57% on 4 values (mark 30%), which misses; their gain in d33, 37% on 6 changes with doping (mark 50%); wurtzites' optical permittivity, 12% on 11 values (mark 10%) and 37% on 5 changes with doping (mark 50%), which misses.", "For GaN alone, the sizes were off by these amounts: static permittivity +0 to +1% (2 values); stiffness −2 to +5% (5 values); optical permittivity +1% (1 value).", "Most alloys' measured values are films' or resonators', and laboratories differ by up to about half, so that error may not all be the method's. Strained films, GaN's piezoelectric constants and hosts other than AlN, GaN and ZnO weren't checked against measurements.", "Against denser k-meshes, in three alloys, the semilocal permittivities, stiffnesses and e33 moved by 0.2% at most, and the shears' e by under 2%.", "In 8 polar cells VASP, along our DFT code's patterns of shifts, differed on average by 12.6% in the ions' part of ε33, 1.2% in e33 and 0.3% in C33.", "In 12 nitride alloys, the standard deviation between two or three quasi-random arrangements was 0 to 8% in e33, 1 to 12% in d33f and 0 to 5% in ε33."], "phases": {"wurtzite": {"static_permittivity_33": {"r²SCAN+rVV10": 10.6, "r²SCAN": 10.7, "PBEsol": 11.26, "LDA": 10.78, "HSE06": 10.35}, "static_permittivity_11": {"r²SCAN+rVV10": 9.62, "r²SCAN": 9.69, "PBEsol": 10.2, "LDA": 9.8, "HSE06": 9.35}, "optical_permittivity_33": {"r²SCAN+rVV10": 5.52, "r²SCAN": 5.51, "PBEsol": 6.01, "LDA": 5.81, "HSE06": 5.2}, "optical_permittivity_11": {"r²SCAN+rVV10": 5.35, "r²SCAN": 5.34, "PBEsol": 5.82, "LDA": 5.62, "HSE06": 5.05}, "e33_C_per_m2": {"r²SCAN+rVV10": 0.79, "r²SCAN": 0.72, "PBEsol": 0.75, "LDA": 0.81, "HSE06": 0.76}, "e31_C_per_m2": {"r²SCAN+rVV10": -0.44, "r²SCAN": -0.41, "PBEsol": -0.43, "LDA": -0.47, "HSE06": -0.42}, "e15_C_per_m2": {"r²SCAN+rVV10": -0.31, "r²SCAN": -0.28, "PBEsol": -0.29, "LDA": -0.32, "HSE06": -0.29}, "d33_pm_per_V": {"r²SCAN+rVV10": 2.6, "r²SCAN": 2.4, "PBEsol": 2.7, "LDA": 2.7, "HSE06": 2.6}, "d31_pm_per_V": {"r²SCAN+rVV10": -1.4, "r²SCAN": -1.3, "PBEsol": -1.4, "LDA": -1.5, "HSE06": -1.3}, "d15_pm_per_V": {"r²SCAN+rVV10": -3.2, "r²SCAN": -2.9, "PBEsol": -3.2, "LDA": -3.3, "HSE06": -2.9}, "d33f_pm_per_V": {"r²SCAN+rVV10": 1.95, "r²SCAN": 1.81, "PBEsol": 1.96, "LDA": 1.98, "HSE06": 1.91}, "e31f_C_per_m2": {"r²SCAN+rVV10": -0.64, "r²SCAN": -0.58, "PBEsol": -0.62, "LDA": -0.67, "HSE06": -0.6}, "thickness_coupling_kt2_percent": {"r²SCAN+rVV10": 1.6, "r²SCAN": 1.4, "PBEsol": 1.4, "LDA": 1.7, "HSE06": 1.6}, "C33_GPa": {"r²SCAN+rVV10": 404, "r²SCAN": 399, "PBEsol": 382, "LDA": 409, "HSE06": 401}, "C11_GPa": {"r²SCAN+rVV10": 363, "r²SCAN": 360, "PBEsol": 343, "LDA": 365, "HSE06": 366}, "C12_GPa": {"r²SCAN+rVV10": 137, "r²SCAN": 132, "PBEsol": 128, "LDA": 139, "HSE06": 133}, "C13_GPa": {"r²SCAN+rVV10": 99, "r²SCAN": 95, "PBEsol": 94, "LDA": 101, "HSE06": 97}, "C44_GPa": {"r²SCAN+rVV10": 97, "r²SCAN": 97, "PBEsol": 91, "LDA": 96, "HSE06": 100}, "sound_speed_along_c_km_per_s": {"r²SCAN+rVV10": 8.24, "r²SCAN": 8.2, "PBEsol": 8.02, "LDA": 8.2, "HSE06": 8.23}, "gap_eV": {"r²SCAN+rVV10": 2.22, "r²SCAN": 2.22, "PBEsol": 1.75, "LDA": 1.98, "HSE06": 3.13}, "lattice_constants_A": {"r²SCAN+rVV10": [3.169, 5.164], "r²SCAN": [3.176, 5.175], "PBEsol": [3.174, 5.176], "LDA": [3.145, 5.131], "HSE06": [3.177, 5.168]}, "what_explains_them_in_r²SCAN+rVV10": {"c_over_a": 1.63, "mean_u": 0.3765, "least_and_most_buckling_of_a_column_A": [0.58, 0.74], "volume_per_cation_site_A3": 22.45, "density_g_per_cm3": 6.05, "by_element": {"Ga": {"coordination": 4.0, "bond_A": 1.942, "bader_charge_e": 1.67, "born_charge_11_33_e": [2.64, 2.77], "shift_against_N_pm_per_MV_per_cm": 0.23, "shift_against_N_pm_per_percent_of_strain": 0.85}, "Zn": {"coordination": 4.0, "bond_A": 2.015, "bader_charge_e": 1.12, "born_charge_11_33_e": [1.86, 2.02], "shift_against_N_pm_per_MV_per_cm": 0.23, "shift_against_N_pm_per_percent_of_strain": 0.95}, "Si": {"coordination": 4.0, "bond_A": 1.776, "bader_charge_e": 3.14, "born_charge_11_33_e": [3.12, 3.24], "shift_against_N_pm_per_MV_per_cm": 0.14, "shift_against_N_pm_per_percent_of_strain": 0.5}, "N": {"coordination": 3.9, "bond_A": 1.933, "bader_charge_e": -1.71, "born_charge_11_33_e": [-2.63, -2.76]}}, "effective_polar_frequency_11_33_per_cm": [556, 535], "ions'_part_of_the_permittivity_33": {"linear": 5.08, "between fields of ±1 MV/cm": 5.08}, "with_the_ions_clamped": {"e33_C_per_m2": -0.86, "C33_GPa": 471}, "ions'_part_of_e33_C_per_m2": {"linear": 1.65, "between strains of ±0.5%": 1.65}}}}, "changes": {"from": "GaN, stress-free", "the wurtzite phase's static permittivity along c": {"r²SCAN+rVV10": 0.06, "r²SCAN": 0.07, "PBEsol": 0.07, "LDA": 0.08, "HSE06": 0.07, "methods_agree_on_the_sign": "yes"}, "the wurtzite phase's e33, in C/m²": {"r²SCAN+rVV10": 0.0, "r²SCAN": -0.01, "PBEsol": 0.0, "LDA": 0.0, "HSE06": -0.01, "methods_agree_on_the_sign": "too close to tell"}, "the wurtzite phase's d33 with its plane clamped, in pm/V": {"r²SCAN+rVV10": -0.01, "r²SCAN": -0.01, "PBEsol": 0.0, "LDA": 0.0, "HSE06": -0.01, "methods_agree_on_the_sign": "too close to tell"}, "the wurtzite phase's thickness coupling kt², in %": {"r²SCAN+rVV10": 0.0, "r²SCAN": 0.0, "PBEsol": -0.1, "LDA": 0.0, "HSE06": 0.0, "methods_agree_on_the_sign": "too close to tell"}, "the wurtzite phase's C33, in GPa": {"r²SCAN+rVV10": 0, "r²SCAN": 0, "PBEsol": 0, "LDA": 0, "HSE06": 0, "methods_agree_on_the_sign": "too close to tell"}}, "r²SCAN+rVV10_structure_of_the_wurtzite_phase": {"cell_A": [[9.506, 0.0, 0.0], [0.0, 10.977, 0.0], [0.0, 0.0, 10.329]], "fractional_positions": {"Ga": "0.0000 0.9999 0.0001; 0.1674 0.2504 0.9992; 0.9994 0.1668 0.2500; 0.1682 0.4162 0.2505; 0.0028 0.9996 0.5001; 0.1703 0.2492 0.5006; 0.0003 0.1670 0.7499; 0.1684 0.4165 0.7465; 0.0010 0.4993 0.9987; 0.1674 0.7498 0.9991; 0.9999 0.6653 0.2509; 0.1671 0.9168 0.2520; 0.0000 0.5005 0.5023; 0.1651 0.7499 0.5014; 0.9992 0.6666 0.7499; 0.1675 0.9174 0.7505; 0.3336 0.9998 0.9991; 0.5004 0.2520 0.9997; 0.3344 0.1664 0.2508; 0.4973 0.4190 0.2510; 0.4962 0.2494 0.5026; 0.3352 0.1652 0.7503; 0.3346 0.4992 0.9984; 0.5014 0.7482 0.9988; 0.3336 0.6639 0.2509; 0.5017 0.9166 0.2520; 0.5003 0.7497 0.4984; 0.3338 0.6660 0.7462; 0.4988 0.9166 0.7497; 0.6664 0.0002 0.9995; 0.8327 0.2498 0.9992; 0.6662 0.1675 0.2509; 0.8343 0.4177 0.2505; 0.6636 0.9999 0.5009; 0.8330 0.2490 0.5014; 0.6645 0.1670 0.7493; 0.8312 0.4173 0.7495; 0.6655 0.5009 0.9992; 0.8316 0.7495 0.9996; 0.8311 0.9176 0.2519; 0.6662 0.5008 0.5000; 0.8338 0.7519 0.4981; 0.6674 0.6660 0.7483; 0.8336 0.9171 0.7495", "Zn": "0.3332 0.0001 0.5023; 0.5009 0.4170 0.7489", "Si": "0.3320 0.5010 0.5009; 0.6667 0.6664 0.2505", "N": "0.9983 0.9985 0.1885; 0.1662 0.2504 0.1883; 0.0013 0.1686 0.4383; 0.1788 0.4247 0.4423; 0.0001 0.0004 0.6887; 0.1672 0.2499 0.6883; 0.0001 0.1669 0.9388; 0.1679 0.4175 0.9353; 0.0011 0.4995 0.1885; 0.1678 0.7487 0.1887; 0.9987 0.6653 0.4380; 0.1622 0.9115 0.4365; 0.0000 0.4996 0.6893; 0.1658 0.7499 0.6891; 0.9990 0.6669 0.9399; 0.1658 0.9159 0.9400; 0.3350 0.9981 0.1878; 0.5017 0.2533 0.1898; 0.3333 0.1721 0.4349; 0.4864 0.4259 0.4427; 0.3330 0.9987 0.6963; 0.4995 0.2456 0.6869; 0.3340 0.1672 0.9404; 0.5009 0.4181 0.9441; 0.3322 0.5003 0.1871; 0.5126 0.7413 0.1933; 0.3331 0.6538 0.4420; 0.5045 0.9115 0.4360; 0.3271 0.5036 0.6699; 0.5012 0.7489 0.6857; 0.3342 0.6660 0.9362; 0.5009 0.9143 0.9405; 0.6666 0.0006 0.1878; 0.8322 0.2521 0.1881; 0.6652 0.1685 0.4386; 0.8334 0.4162 0.4378; 0.6669 0.9989 0.6892; 0.8332 0.2502 0.6892; 0.6664 0.1665 0.9385; 0.8326 0.4175 0.9397; 0.6667 0.5135 0.1951; 0.8197 0.7431 0.1934; 0.6676 0.6661 0.4224; 0.8329 0.9183 0.4387; 0.6723 0.5042 0.6835; 0.8334 0.7507 0.6860; 0.6673 0.6665 0.9368; 0.8334 0.9156 0.9394"}}, "run_times": ["one phase's search with PET-MAD, and its r²SCAN+rVV10 relaxations in our DFT code, 2 runs (96 atoms): 124 to 212 s each on 8 vCPUs (AMD EPYC).", "r²SCAN+rVV10 relaxations and responses to fields and strains, for 1 phase, in our DFT code (96 atoms): 131 s on one H200.", "the phases relaxed again in r²SCAN, in our DFT code, with steps from PET-MAD (96 atoms): 79 s on 8 vCPUs (AMD EPYC).", "r²SCAN relaxations and responses to fields and strains, for 1 phase, in our DFT code (96 atoms): 85 s on one H200.", "the phases relaxed again in PBEsol, in our DFT code, with steps from PET-MAD (96 atoms): 33 s on 8 vCPUs (AMD EPYC).", "PBEsol relaxations and responses to fields and strains, for 1 phase, in our DFT code (96 atoms): 72 s on one H200.", "the phases relaxed again in LDA, in our DFT code, with steps from PET-MAD (96 atoms): 52 s on 8 vCPUs (AMD EPYC).", "LDA relaxations and responses to fields and strains, for 1 phase, in our DFT code (96 atoms): 66 s on one H200.", "HSE06 relaxations and responses to fields and strains, for 1 phase, in our DFT code (96 atoms): 181 s on one H200."]}